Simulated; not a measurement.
{"formula": "Y2TiAlN", "space_group": "P4/mmm", "property": "Bader charges", "method": {"name": "r²SCAN, with Bader's analysis of the density", "program": "our DFT code", "known_error": "In our tests on over 100 crystals, our DFT code's and VASP's mean charges of an element differed by 0.01 e in the median, and by about 0.3 e at most, in perchlorates, where our DFT code's match a calculation with all the electrons."}, "notes": ["A Bader charge is not an oxidation state: in a salt it's usually smaller, and in an alloy it also counts how the atoms share the space.", "Our own script averages the atoms' charges, and gives any maximum of the density on a bond between two like atoms of a non-metal or metalloid to those atoms.", "Electrons between the atoms, as in an electride, count as an atom's unless the density has a maximum there.", "The remaining notes are on the crystal's structure and ground state.", "r²SCAN can give a metal moments that are too large, or that the real one lacks, and can choose the wrong order."], "structure": {"cell": {"a": 4.874, "c": 4.084}, "sites": [["Y", "2e", 0, 0.5, 0.5], ["Ti", "1a", 0, 0, 0], ["Al", "1c", 0.5, 0.5, 0], ["N", "1b", 0, 0, 0.5]], "relaxed_in": "r²SCAN", "starting_structure": "a calculated one from the Alexandria database"}, "values": {"mean_charges_e": {"Y": 1.52, "Ti": 0.86, "Al": -1.87, "N": -2.02}, "mean_basin_volumes_Å3": {"Y": 16.3, "Ti": 15.9, "Al": 33.9, "N": 14.5}}, "ground_state": {"method": "r²SCAN", "program": "our DFT code", "energy_above_hull_meV_per_atom": 69, "magnetic_order": "ferromagnetic"}, "run_times": {"this_property": ["Our DFT code, r²SCAN single point with Bader charges (5 atoms, 864 k-points, spin-polarised): 38 s on 4 vCPUs (Intel Xeon)."]}}